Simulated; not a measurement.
{"formula": "CeMnNi4", "space_group": "F-43m", "property": "optical response and colour of a metal", "method": {"name": "r²SCAN", "program": "dft", "known_error": "In our tests on 21 metals, its reflectance near 633 nm missed the measured one by 4 percentage points in the median, but by 19 to 28 in copper, TiN and AuAl₂, and in an earlier test by 38 in VN."}, "notes": ["The spectrum is that of independent particles, without local fields or spin–orbit coupling. The free electrons' damping isn't calculated, but taken as 0.1 eV. The transitions between bands are smeared by 0.1 eV, and their lifetimes, which would smooth peaks and dips, are left out.", "A reflectance is a flat surface's at normal incidence, and the colour is that of its mirror reflection in daylight. They and ε are means over polarisations. The film is free-standing and has that mean ε, and the sunlight is AM1.5G. The sphere is far smaller than the wavelength, and a value for a range is a mean over photon energy.", "These are the figures of the magnetic order that is given, and can change much with that order. The plasma energy and colour can be far off if the moments are false. Correlation, which makes the electrons of a narrow f band heavier, is left out, so the real plasma energies are probably lower. r²SCAN misplaces the f levels of Ce, so the transitions from or to them are unreliable.", "The lowest plasmon is taken as the first energy at which ε₁ rises through zero with an ε₂ under 2, or under 5 if that zero is sharp. The strongest peak of energy loss can lie far higher. Over 8 eV ε₁ often grazes zero, so the plasmon can be many eV wide, and another zero could have counted. Its energy hasn't been tested against measurement.", "The remaining notes are on the crystal's structure and ground state.", "r²SCAN leaves the 4f electron of trivalent Ce at the Fermi level, which can make an insulator a metal. A partly filled 4f shell has several states in r²SCAN, and a calculation can end in one that is up to 0.1 eV per atom above the lowest.", "r²SCAN can give a metal moments that are too large, or that the real one lacks, and can choose the wrong order."], "values": {"unscreened_plasma_energy_of_free_electrons_eV": 1.93, "lowest_plasmon_eV": 10.26, "interband_onset_eV": null, "reflectance_percent": {"450 nm": 59, "550 nm": 60, "633 nm": 63, "650 nm": 64}, "permittivity_at_633_nm": {"ε1": -5.8, "ε2": 29}, "interband_ε2": {"0.5 eV": 60, "0.75 eV": 58, "1 eV": 56, "1.25 eV": 49, "1.5 eV": 38, "2 eV": 28, "3 eV": 14, "5 eV": 9.3}, "plasmonic_quality_−ε1/ε2_at_633_nm": 0.2, "colour_CIELAB": {"L*": 82, "a*": 0, "b*": 1, "C*": 2}, "sunlight_absorbed_by_an_opaque_piece_percent": 37, "daylight_through_a_10_nm_film_percent": 17, "absorption_of_a_small_sphere_in_water_um2_per_um3": {"400 to 700 nm": 13, "700 to 1350 nm": 3.3}, "mean_interband_ε2_from_800_to_2500_nm": 52}, "structure": {"cell": {"a": 6.913}, "sites": [["Ce", "4a", 0, 0, 0], ["Mn", "4c", 0.25, 0.25, 0.25], ["Ni", "16e", 0.6236, 0.6236, 0.6236]], "relaxed_in": "r²SCAN", "starting_structure": "a calculated one from the Materials Project"}, "ground_state": {"method": "r²SCAN", "program": "dft", "energy_above_hull_meV_per_atom": 6, "magnetic_order": "ferromagnetic"}, "notes_on_the_results": {"notes": ["The mean ε₁ first rises through zero at 0.13 eV, but with an ε₂ of 189 that is too damped to count as a plasmon. The lowest zero that is sharp, or has little loss, is the plasmon at 10.26 eV.", "The mean ε₂ of the transitions between bands is already over 1 at 0.3 eV, the lowest energy that is looked at, so no onset is given. A clear window, in which it stays under 1 just above the plasmon, is looked for only where the plasmon lies under 5 eV.", "The absorption of a small sphere of it in water has no strong, clear peak between 0.5 and 5 eV, but rises to 58 μm² per μm³ by 5 eV. The sphere's plasmon needs ε₁ near −3.5 and a small ε₂."]}, "run_times": {"this_property": ["r²SCAN single point with independent-particle optics (6 atoms, 10×10×10 k-mesh, 64 empty bands, spin-polarised): 14 min on 4 vCPUs (AMD EPYC)."]}}